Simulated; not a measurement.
{"formula": "SrYAgTeSe2", "space_group": "Cmcm", "property": "large polarons", "method": {"name": "r²SCAN+rVV10, by Fröhlich's model and Feynman's solution of it, from the band masses, the Born charges and the vibrations at Γ, with the response to a field in r²SCAN", "program": "dft", "known_error": "In our tests on six simple semiconductors and halides, the electrons' coupling lay within 20% of the value that follows from measurements in five (listed by Devreese, arXiv:cond-mat/0004497) and was half of it in CuCl (whose measured phonon we took from memory), and holes, edges of d or f bands and compounds of Pb, Bi or Po weren't tested."}, "notes": ["Spin–orbit coupling is left out. Where an edge is made of the levels of Te or Se, other than s levels, it can change that carrier's mass severalfold, and the other values change with the mass.", "Masses are in electron masses, at the polar phonons' energy from each band edge, and α is the Fröhlich coupling. The model leaves out short-range forces, which can trap a carrier whatever its α.", "Here k is in the reciprocal vectors of the cell that is given.", "The remaining notes are on the crystal's structure and ground state.", "r²SCAN+rVV10 puts Cu's and Ag's filled d levels too high, so such a compound's gap is typically 0.6 to 1.1 eV too narrow, and can close.", "With spin–orbit coupling a gap in r²SCAN+rVV10 is usually too narrow, so it needn't be nearer the real one than the gap without."], "caution": "Some of these results are doubtful; see the notes after them.", "structure": {"cell": {"a": 4.195, "b": 14.216, "c": 11.158}, "sites": [["Ag", "4c", 0, 0.4761, 0.25], ["Sr", "4c", 0, 0.7788, 0.25], ["Y", "4a", 0, 0, 0], ["Te", "4c", 0, 0.1014, 0.25], ["Se", "8f", 0, 0.3667, 0.0613]], "relaxed_in": "r²SCAN+rVV10", "starting_structure": "a calculated one from the Open Quantum Materials Database"}, "values": {"electron_frohlich_coupling": 2.14, "electron_polaron_binding_meV": 47, "electron_polaron_mass_m_e": 1.4, "hole_frohlich_coupling": 1.7, "hole_polaron_binding_meV": 37, "hole_polaron_mass_m_e": 0.72, "mean_longitudinal_polar_phonon_meV": 21}, "ground_state": {"method": "r²SCAN+rVV10", "program": "dft", "energy_above_hull_meV_per_atom": 77, "magnetic_order": "none"}, "notes_on_the_results": {"notes": ["ε∞ is 6.79 and ε₀ is 15.7, and 1/ε∞ − 1/ε₀, as a mean over directions, is 0.0829. The longitudinal polar modes that screen most lie between 18 and 26 meV.", "Electrons, at the zone-boundary point k = (0, 1, 0): the conductivity mass is 0.80, and α uses ⟨√m⟩² = 1.0. Summed over the polar modes, α is 2.14, and with a mean phonon of 21 meV the length √(ħ/2mω) is 13.4 Å. The polaron is bound by 46.6 meV, and its mass is 1.4. With the band's anisotropy, the coupling is taken to add to the polaron's mass as α = 2.74 would in a round band. By direction and band, the masses run from about 0.36 to 3.2 or more, so one mass stands for them only roughly.", "Holes, at Γ: the conductivity mass is 0.44, and α uses ⟨√m⟩² = 0.63. Summed over the polar modes, α is 1.70, and with a mean phonon of 21 meV the length √(ħ/2mω) is 16.9 Å. The polaron is bound by 36.7 meV, and its mass is 0.72. With the band's anisotropy, the coupling is taken to add to the polaron's mass as α = 2.53 would in a round band. By direction and band, the masses run from about 0.17 to 3.5 or more, so one mass stands for them only roughly. At 0.44 Å⁻¹ from this edge the band is still within 0.05 eV of it, where even the heaviest fitted mass would put it 0.21 eV away. So the band is flatter along that way than the model takes it to be, or has another valley there, and these carriers' values are rough.", "With so narrow a calculated gap, ε∞ and a light band's mass can be far off, and the polarons' values with them."]}, "run_times": {"this_property": ["r²SCAN+rVV10 finite-difference Γ-point phonons with their ground state (12 atoms, 80 k-points): 89 s on 16 vCPUs (Intel Xeon).", "r²SCAN DFPT permittivity and Born charges with their ground state (12 atoms, 80 k-points, 240-point k-mesh for the density and further k-points of its own for the field's response): 1.9 min on 16 vCPUs (Intel Xeon).", "r²SCAN+rVV10 single point with band energies, 2 runs (12 atoms, 24 k-points, bands at 56 k-points): 9 to 11 s each on 16 vCPUs (Intel Xeon).", "Together these used 59 vCPU-minutes."]}}